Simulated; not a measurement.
{"formula": "YAgSnS3", "space_group": "P2_1/m", "property": "relaxed structure and formation energy", "method": {"name": "r²SCAN", "program": "dft", "known_error": "On compounds other than oxides and halides in our tests, it missed measured formation enthalpies by 0.06 eV per atom and volumes by 1.6% on average. Its competing phases and elements may have used any of our builds. Put on one zero, their energies agreed within 0.13 meV per atom in nine of ten, but about one magnetic run in fifty ended in another state."}, "notes": ["A learned potential took the relaxation's first steps, and DFT finished it. No distortion of lower symmetry was looked for, except any that an order of spins or orbitals brings, so the crystal may be unstable against one.", "The values with spin–orbit coupling rest on a further run, with no atom moved. All the others leave it out.", "The hull is built from a list of measured and predicted phases of these elements, in the same method. Most of those were relaxed by a learned potential and then loosely by DFT, which in a few left the potential's cell as it was.", "In our tests the cohesive energies of 22 transition metals missed by 0.4 eV per atom on average, and a compound carries its elements' errors in proportion.", "A label such as S1 counts that element's sites, in the structure's order.", "The formation energy is relative to fcc Ag, hcp Y (ferromagnetic in r²SCAN, unlike the real metal; the moments lower that metal by about 40 meV per Y atom), grey Sn and orthorhombic S₈.", "Our list of phases has no other structure of this formula, so none was compared.", "r²SCAN puts Cu's and Ag's filled d levels too high, so such a compound's gap is typically 0.6 to 1.1 eV too narrow, and can close."], "values": {"formation_energy_eV_per_atom": -1.098, "energy_above_hull_meV_per_atom": 110, "cohesive_energy_eV_per_atom": 4.28, "band_gap_eV": 1.48, "gap_is_direct": false, "least_direct_gap_eV": 1.55, "density_g_per_cm3": 4.89, "volume_Å3_per_atom": 23.31, "magnetic_order": "none", "formation_energy_with_spin_orbit_eV_per_atom": -1.093, "band_gap_with_spin_orbit_eV": 1.46, "least_direct_gap_with_spin_orbit_eV": 1.53, "dimensions_of_bonding": 3, "is_polar": false, "nearest_neighbours_Å": {"Ag–S": 2.51, "Y–S": 2.66, "Sn–S": 2.76}, "neighbours": {"Ag": "4 S (1 at 2.51, 2 at 2.56 and 1 at 3.10 Å), 2 Ag at 2.85 Å, 2 Y at 3.26 Å and 1 Sn at 3.39 Å [1 more S at 3.69 Å]", "Y": "6 S at 2.66 to 2.92 Å and 2 Ag at 3.26 Å [YS₆ octahedron, angles 78 to 102°]", "Sn": "7 S at 2.76 to 3.36 Å and 1 Ag at 3.39 Å", "S1": "1 Ag at 2.51 Å and 2 Y at 2.66 Å", "S2": "3 Y (1 at 2.72 and 2 at 2.86 Å) and 2 Sn at 2.88 Å", "S3": "3 Ag (2 at 2.56 and 1 at 3.10 Å), 3 Sn (1 at 2.76 and 2 at 3.10 Å) and 1 Y at 2.92 Å"}, "shortest_distances_of_other_pairs_Å": {"Y–Sn": 3.69}, "lowest_mixture_of_other_formulas": [{"formula": "Sn2S3", "space_group": "Pnma", "share_of_atoms": 0.417, "formation_energy_eV_per_atom": -0.491, "structure_is_from": "the Materials Project"}, {"formula": "Y2S3", "space_group": "Ia-3", "share_of_atoms": 0.417, "formation_energy_eV_per_atom": -2.408, "structure_is_by_analogy": true}, {"formula": "Ag", "share_of_atoms": 0.167}], "energy_above_that_mixture_meV_per_atom": 110}, "structure": {"cell": {"a": 7.486, "b": 4.026, "c": 9.6, "beta": 104.78}, "sites": [["Ag", "2e", 0.1125, 0.25, 0.0844], ["Y", "2e", 0.7163, 0.25, 0.6482], ["Sn", "2e", 0.3183, 0.25, 0.8086], ["S", "2e", 0.0443, 0.25, 0.3266], ["S", "2e", 0.5581, 0.25, 0.3595], ["S", "2e", 0.6906, 0.25, 0.9469]], "relaxed_in": "r²SCAN", "before_relaxation": {"source": "a calculated one from the Open Quantum Materials Database", "space_group": "P2_1/m", "cell": {"a": 7.455, "b": 4.009, "c": 9.708, "beta": 105.32}, "sites": [["Ag", "2e", 0.1126, 0.25, 0.0886], ["Y", "2e", 0.7069, 0.25, 0.6499], ["Sn", "2e", 0.2985, 0.25, 0.809], ["S", "2e", 0.0438, 0.25, 0.3274], ["S", "2e", 0.5638, 0.25, 0.3614], ["S", "2e", 0.6917, 0.25, 0.9506]]}}, "notes_on_the_results": {"notes": ["Through its 4 S, Ag shares edges with 2 Ag, 2 Y and 3 Sn, and corners with 2 Ag (Ag–S–Ag 104°), 1 Y and 5 Sn. Through its 6 S, Y shares a face with 1 Sn, edges with 2 Ag, 4 Y and 1 Sn, and corners with 1 Ag and 8 Sn. Through its 7 S, Sn shares faces with 1 Y and 2 Sn, edges with 3 Ag, 1 Y and 2 Sn, and corners with 5 Ag and 8 Y.", "The Y₂S₃ in the mixture lies 9 meV per atom below a measured form, which is in space group P2_1/m (COD 4030479).", "No moments survive from a start with parallel spins.", "The band gap is indirect, from a point near k = (0.29, 0.1, −0.15) to the zone-boundary point k = (0.5, 0, −0.5). The least direct gap lies at the zone-boundary point k = (0.5, 0, −0.5). Here k is in the reciprocal axes of the conventional cell."]}, "run_times": {"relaxation_and_ground_state": ["The learned potential PET-MAD, first guess at the structure, which DFT may not use (12 atoms): 13 s on 4 vCPUs (AMD EPYC).", "r²SCAN single point, 2 runs (12 atoms): 13 s (24 k-points) and 19 s (36 k-points, spin-polarised) on 4 vCPUs (Intel Xeon).", "r²SCAN relaxation (12 atoms, 36 k-points, 10 steps): 34 s on 4 vCPUs (Intel Xeon).", "r²SCAN relaxation (12 atoms, 140 k-points, 2 steps): 11 s on 16 vCPUs (Intel Xeon).", "r²SCAN single point with band energies (12 atoms, 36 k-points, bands at 85 k-points): 12 s on 16 vCPUs (Intel Xeon).", "r²SCAN single point with band energies (12 atoms, 36 k-points, bands at 26 k-points): 20 s on 4 vCPUs (Intel Xeon).", "r²SCAN+SOC single point with band energies (12 atoms, 24 k-points, bands at 14 k-points): 5 s on 16 vCPUs (AMD EPYC).", "Together these used 14 vCPU-minutes."]}}